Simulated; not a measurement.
{"property": "core-level binding energies and their shifts (XPS)", "surface": "bare W(110)", "species": "GeH4 (germane), after a reaction on the surface. It is split into GeH (bonded to the surface's W) and 3 × H (bonded to the surface's W). Within the adsorbate 3 Ge–H bonds opened.", "structure_from": "r²SCAN+rVV10 in our DFT code relaxed it, after a search with a learned potential. That search was for the whole adsorbate and met this product on the way, so other products may lie lower, and the barrier to it wasn't calculated. In that functional it lies at -4.85 eV from the clean slab and the free adsorbate.", "series": ["Core levels of the products of the adsorption of the hydrides of Ge, As, Se and Br on bare W(110), changing the element", "Core levels of the products of the adsorption of the compounds MH4 on bare W(110), changing the central atom M", "Core levels of the products of the adsorption of GeH4 on the close-packed faces of bare metals, changing the metal", "Core levels of the products of the adsorption of GeH4 on the metals, nitrides and oxides that meet in selective deposition, changing the surface"], "slab": "The slab was cut from the bulk crystal, with 4 atomic layers. The lowest 2 are held at the bulk's places. Here its cell has 64 W, Ge and 4 H in all, on 1.13 nm², which makes 0.88 of the added species per nm².", "definition": "A binding energy is the energy that takes one electron out of that atom's core shell, with the other electrons relaxed and the nuclei held, as in the main line of an X-ray photoelectron spectrum (XPS). It counts from the Fermi level. For a shift from a gas, the clean face's work function is added. A shift is this line less the other, so that a positive one is a higher binding energy. Its initial-state part is the change in the depth of the shell's Kohn–Sham level without a hole, and its final-state part is the rest, which is negative where the hole is better screened. Satellites, multiplets and vibrations are left out.", "method": "Plane-wave PAW DFT in VASP 6.6.1, in r²SCAN, RPBE and PBEsol, all on that one structure, with a cutoff of 450 eV, real-space projectors, Gaussian smearing of 0.15 eV, a Γ-centred 3×3 mesh, and the Coulomb kernel cut off across the vacuum. The PAW files are W_sv_GW, Ge_d and H. Each energy is the difference of two self-consistent total energies, with and without the hole (ΔSCF). The hole is spherical and has no spin, and the rest of the core is frozen. The runs have no spin. The electron goes to the Fermi level. Our own classical correction, for a charge and its mirror image with the calculated dipole, takes out the repulsion of the hole's periodic images. Ge's 3d shell is in the valence, so a hole in its 3p shell stands in for one in 3d. Charges are Bader's, from critic2, and count the hole's own. They're only a rough guide to a shift, since a hole makes its atom's basin swell, and the border between two atoms of one element moves easily. So a species' gain of Bader electrons overstates what the hole draws from the slab, most of all where its atom is bonded to the surface. A bond here is a distance within about 0.4 Å of the sum of two covalent radii.", "scale": "The calculation gives only differences, so each functional is made to match one measured line of each element, which no shift depends on: Ge 3d5/2 at 36.85 eV in GeH4 gas (our estimate from the unresolved doublet's 36.9 eV in Perry and Jolly, 1973, on a later calibration); W 4f7/2 at 31.4 eV from the Fermi level in tungsten (as given by the X-Ray Data Booklet).", "known_errors": "Our lab check was on faces of metals, clean and with atoms or small molecules. r²SCAN missed 19 measured shifts of the substrate's own top atoms by 0.07 eV on average, or 20% of their mean size (RPBE by 0.06 eV and PBEsol by 0.06 eV), and by 0.1 at most, and had the right sign in 15 of the 15 of 0.2 eV or more. It missed 34 binding energies by 0.20 eV on average, or 0.05% (RPBE by 0.26 eV and PBEsol by 0.27 eV), and by 0.7 at most. In a change of those from one species or surface to another it missed by 0.29 eV, or 23% of the changes' mean size. That met our own marks. It had no case like this one, with such a species on this sort of substrate, so these values' errors may be larger. On the molecules by which we chose the PAW files, r²SCAN's shifts differed on average from those of all-electron PySCF, whose whole core relaxes, by 0.04 eV for Ge (1%; 5 molecules; 0.10 eV in the final-state part alone) and 0.07 eV for W (1%; 4 molecules; 0.03 eV in the final-state part alone). In tests on Al, Cu or Ru, a line moved by 0.02 eV on average and 0.07 at most with the holes twice as far apart, at the same coverage (6 holes, in PBEsol); by 0.01 eV on average and 0.02 at most with a finer k-mesh (6 holes, in PBEsol); by 0.04 eV on average and 0.14 at most with a cutoff of 600 eV and exact projectors (6 holes, in r²SCAN). At the top of a tall species the holes' distance moved one by 0.11 eV. No thicker slab of a metal was tested. No shift of a surface species from a free molecule was checked against measurements, and such a one also has the error of the face's vacuum level. The lines are for this coverage, and include the field of the species in the other cells. In three PBEsol tests outside metals, a quarter of the coverage moved a line by 0.14 to 0.37 eV, or 14 to 27% of the species' change to the vacuum level. A line also depends on its structure: bonds 0.02 Å shorter moved one molecule's Hf 4f by 0.22 eV.", "substrate": {"about": "Its own lines are of a hole in a supercell of 64 atoms of the bulk crystal, at the slab's calculated lattice. The scales' crystals have lattices of their own, so even a pure metal's line can differ a little from the one that sets its scale.", "binding_energy_eV": {"W 4f7/2": {"r²SCAN": 31.39, "RPBE": 31.39, "PBEsol": 31.39}}, "clean_face's_work_function_eV": {"r²SCAN": 4.92, "RPBE": 4.68, "PBEsol": 4.92}, "work_function_with_the_species_in_r²SCAN_eV": 4.77}, "lines": [{"line": "Ge 3d5/2", "atom": "Ge1", "which_is": "Ge in GeH, bonded to H, and to 4 W of the surface", "atoms_like_it_with_itself": 1, "bond_lengths_ang": {"H": [1.53], "surface W": [2.51, 2.51, 2.81, 2.95]}, "height_over_the_clean_face's_outermost_heavy_atom_ang": 1.9, "binding_energy_eV": {"r²SCAN": 28.47, "RPBE": 28.64, "PBEsol": 28.66}, "shifts": [{"from": "free GeH4's Ge bonded to 4 H", "eV": {"r²SCAN": -3.46, "RPBE": -3.52, "PBEsol": -3.27}, "initial-state_part_in_r²SCAN_eV": 0.38, "final-state_part_in_r²SCAN_eV": -3.84}], "in_r²SCAN": {"bader_charge_without_and_with_the_hole_e": [-0.11, -0.36], "species'_gain_of_bader_electrons_with_the_hole": 1.18, "correction_for_the_hole's_images_already_included_eV": 0.0}}, {"line": "W 4f7/2", "atom": "W2", "which_is": "surface W bonded to H and 10 W, and to Ge of the species", "atoms_like_it_with_itself": 3, "bond_lengths_ang": {"H": [1.99], "W": "2.70 to 3.32", "species Ge": [2.51]}, "height_over_the_clean_face's_outermost_heavy_atom_ang": 0.0, "binding_energy_eV": {"r²SCAN": 31.17, "RPBE": 31.17, "PBEsol": 31.17}, "shifts": [{"from": "the substrate's own line", "eV": {"r²SCAN": -0.22, "RPBE": -0.22, "PBEsol": -0.22}, "initial-state_part_in_r²SCAN_eV": -0.1, "final-state_part_in_r²SCAN_eV": -0.12}], "in_r²SCAN": {"bader_charge_without_and_with_the_hole_e": [0.16, -0.45], "range_of_the_like_atoms'_initial-state_shifts_from_this_one_eV": [0.0, 0.13], "correction_for_the_hole's_images_already_included_eV": 0.0}}, {"line": "W 4f7/2", "atom": "W3", "which_is": "surface W bonded to H and 10 W", "atoms_like_it_with_itself": 6, "bond_lengths_ang": {"H": [2.04], "W": "2.69 to 3.16"}, "height_over_the_clean_face's_outermost_heavy_atom_ang": 0.0, "binding_energy_eV": {"r²SCAN": 31.2, "RPBE": 31.2, "PBEsol": 31.2}, "shifts": [{"from": "the substrate's own line", "eV": {"r²SCAN": -0.19, "RPBE": -0.19, "PBEsol": -0.19}, "initial-state_part_in_r²SCAN_eV": -0.01, "final-state_part_in_r²SCAN_eV": -0.18}], "in_r²SCAN": {"bader_charge_without_and_with_the_hole_e": [0.07, -0.51], "range_of_the_like_atoms'_initial-state_shifts_from_this_one_eV": [-0.07, 0.02], "correction_for_the_hole's_images_already_included_eV": 0.0}}, {"line": "W 4f7/2", "atom": "W4", "which_is": "surface W bonded to 10 W, and to Ge of the species", "atoms_like_it_with_itself": 1, "bond_lengths_ang": {"W": "2.72 to 3.19", "species Ge": [2.95]}, "height_over_the_clean_face's_outermost_heavy_atom_ang": 0.1, "binding_energy_eV": {"r²SCAN": 31.22, "RPBE": 31.22, "PBEsol": 31.24}, "shifts": [{"from": "the substrate's own line", "eV": {"r²SCAN": -0.17, "RPBE": -0.17, "PBEsol": -0.16}, "initial-state_part_in_r²SCAN_eV": 0.03, "final-state_part_in_r²SCAN_eV": -0.2}], "in_r²SCAN": {"bader_charge_without_and_with_the_hole_e": [0.08, -0.5], "correction_for_the_hole's_images_already_included_eV": 0.0}}], "agreement_of_the_functionals": {"shifts_whose_sign_they_agree_on": 4, "shifts_whose_sign_they_disagree_on": 0, "their_mean_span": "0.07 eV, or 7% of the shifts' mean size"}, "clean_face's_top_atoms'_binding_energies_in_r²SCAN_eV": ["W bonded to 10 W, 0.0 Å deep: 31.16", "W bonded to 14 W, 2.2 Å deep: 31.40"], "structure": {"about": "In Å, with z along the outward normal. The atoms with lines are numbered, and the rest of the species and the slab's nearest atoms follow.", "cell_ang": [[10.951, 0.0, 0.0], [-3.65, 10.325, 0.0], [0.0, 0.0, 21.0]], "atoms": ["Ge1 0.00 0.00 0.00", "W2 -0.92 -1.38 -1.88", "W3 0.97 -6.50 -1.89", "W4 1.87 -1.32 -1.86", "H 0.08 -0.06 1.52", "H -1.24 -3.04 -0.81", "H 0.59 -8.16 -0.78", "W 1.00 1.32 -1.88", "W 0.07 -7.79 -4.07", "W -1.79 -2.64 -4.10", "W 1.87 -5.20 -4.09", "W 0.06 -3.94 -1.91", "W 0.96 -2.62 -4.07", "W 2.79 -0.03 -4.07", "W -3.63 -1.32 -1.92", "W 3.68 -6.46 -1.92", "W 2.76 -3.89 -1.92", "W 4.59 -1.30 -1.92", "W 0.05 -0.03 -4.07", "W -1.78 -6.48 -1.92", "W -1.75 1.23 -1.83", "W -2.71 -3.91 -1.92", "W -2.68 -0.04 -4.07", "W -0.86 -5.21 -4.08", "W 2.80 -7.78 -4.07", "W 3.69 -2.61 -4.07", "W -0.86 -9.07 -1.89", "W 3.74 1.26 -1.91", "H 2.45 2.18 -0.81"]}, "run_times": ["the ground state of a slab in VASP, in PBEsol and then RPBE and then r²SCAN (69 atoms): 2,476 s on 16 vCPUs (AMD EPYC).", "a core hole of a slab in VASP, in PBEsol and then RPBE and then r²SCAN, 4 runs (69 atoms): 3,988 to 8,376 s each on 16 vCPUs (AMD EPYC)."]}